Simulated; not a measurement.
{"formula": "Cu2ZnGeSe2S2", "space_group": "Pmn2_1", "property": "relaxed structure and formation energy", "method": {"name": "r²SCAN", "program": "dft", "known_error": "On compounds other than oxides and halides in our tests, it missed measured formation enthalpies by 0.06 eV per atom and volumes by 1.6% on average. Its competing phases and elements may have used any of our builds. Put on one zero, their energies agreed within 0.13 meV per atom in nine of ten, but about one magnetic run in fifty ended in another state."}, "notes": ["A learned potential took the relaxation's first steps, and DFT finished it. No distortion of lower symmetry was looked for, except any that an order of spins or orbitals brings, so the crystal may be unstable against one.", "The hull is built from a list of measured and predicted phases of these elements, in the same method. Most of those were relaxed by a learned potential and then loosely by DFT, which in a few left the potential's cell as it was.", "In our tests the cohesive energies of 22 transition metals missed by 0.4 eV per atom on average, and a compound carries its elements' errors in proportion.", "A label such as S1 counts that element's sites, in the structure's order.", "The formation energy is relative to fcc Cu, hcp Zn, diamond Ge, trigonal Se and orthorhombic S₈.", "The relaxed crystal is itself among the listed phases, one from the Materials Project.", "r²SCAN puts Cu's and Ag's filled d levels too high, so such a compound's gap is typically 0.6 to 1.1 eV too narrow, and can close."], "caution": "Some of these results are doubtful; see the notes after them.", "values": {"formation_energy_eV_per_atom": -0.498, "energy_above_hull_meV_per_atom": 7, "cohesive_energy_eV_per_atom": 3.51, "band_gap_eV": 0.62, "gap_is_direct": true, "least_direct_gap_eV": 0.62, "density_g_per_cm3": 5.03, "volume_Å3_per_atom": 20.1, "magnetic_order": "none", "dimensions_of_bonding": 3, "is_polar": true, "nearest_neighbours_Å": {"Ge–S": 2.26, "Cu–S": 2.27, "Zn–S": 2.33, "Ge–Se": 2.38}, "neighbours": {"Cu": "2 S at 2.27 and 2.28 Å and 2 Se at 2.41 and 2.45 Å [CuS₂Se₂ tetrahedron, angles 103 to 115°]", "Zn": "2 S at 2.33 and 2.35 Å and 2 Se at 2.47 Å [ZnS₂Se₂ tetrahedron, angles 103 to 115°]", "Ge": "2 S at 2.26 and 2.27 Å and 2 Se at 2.38 Å [GeS₂Se₂ tetrahedron, angles 106 to 113°]", "Se": "1 Ge at 2.38 Å, 2 Cu at 2.41 and 2.45 Å and 1 Zn at 2.47 Å", "S1": "1 Ge at 2.26 Å, 2 Cu at 2.28 Å and 1 Zn at 2.35 Å", "S2": "2 Cu at 2.27 Å, 1 Ge at 2.27 Å and 1 Zn at 2.33 Å"}, "shortest_distances_of_other_pairs_Å": {"Cu–Zn": 3.59, "Cu–Ge": 3.67, "Zn–Ge": 3.74, "Cu–Cu": 3.82}, "lowest_mixture_of_other_formulas": [{"formula": "Cu5Ge2Se7", "space_group": "C2", "share_of_atoms": 0.467, "formation_energy_eV_per_atom": -0.311, "structure_is_by_analogy": true}, {"formula": "Cu2ZnGeS4", "space_group": "I-4", "share_of_atoms": 0.333, "formation_energy_eV_per_atom": -0.566, "structure_is_from": "our own calculations"}, {"formula": "ZnS", "space_group": "F-43m", "share_of_atoms": 0.167, "formation_energy_eV_per_atom": -0.982, "structure_is_from": "the Materials Project"}, {"formula": "GeSe2", "space_group": "P2_1/c", "share_of_atoms": 0.025, "formation_energy_eV_per_atom": -0.317, "structure_is_from": "the Materials Project"}, {"formula": "Ge", "share_of_atoms": 0.008}], "energy_above_that_mixture_meV_per_atom": 7}, "measured": ["Measured on Cu2ZnGeS2Se2 (alloy, I-4): band gap 1.69 eV (film, external quantum efficiency edge)."], "structure": {"cell": {"a": 7.672, "b": 6.646, "c": 6.309}, "sites": [["Cu", "4b", 0.249, 0.1895, 0], ["Zn", "2a", 0, 0.3541, 0.485], ["Ge", "2a", 0, 0.6616, 0.9889], ["Se", "4b", 0.2479, 0.8385, 0.1195], ["S", "2a", 0, 0.3431, 0.1126], ["S", "2a", 0, 0.6768, 0.6288]], "relaxed_in": "r²SCAN", "before_relaxation": {"source": "a calculated one from the Materials Project", "space_group": "Pmn2_1", "cell": {"a": 7.746, "b": 6.722, "c": 6.378}, "sites": [["Cu", "4b", 0.248, 0.1873, 0], ["Zn", "2a", 0, 0.3565, 0.4881], ["Ge", "2a", 0, 0.6591, 0.9894], ["Se", "4b", 0.2484, 0.8393, 0.1201], ["S", "2a", 0, 0.3422, 0.1143], ["S", "2a", 0, 0.6792, 0.6278]]}}, "notes_on_the_results": {"notes": ["With a gap as narrow as this crystal's, r²SCAN can put the wrong valley lowest, as it does in Ge.", "Through its 2 Se and 2 S, Cu shares corners with 4 Cu (Cu–S/Se–Cu 112 to 116°), 4 Zn and 4 Ge. Through its 2 Se and 2 S, Zn shares corners with 8 Cu and 4 Ge. Through its 2 Se and 2 S, Ge shares corners with 8 Cu and 4 Zn.", "Learned potentials relaxed some other structures of this formula and put them higher, and DFT didn't calculate them, so one may still be lower. The nearest is in space group Fmm2, and is estimated to lie about 10 meV per atom higher.", "No moments survive from a start with parallel spins.", "The band gap is direct, at Γ."]}, "run_times": {"relaxation_and_ground_state": ["The learned potential PET-MAD, first guess at the structure, which DFT may not use (16 atoms): 10 s on 4 vCPUs (Intel Xeon).", "r²SCAN single point, 3 runs (16 atoms): from 30 s (128 k-points) to 37 s (36 k-points, spin-polarised) on 4 vCPUs, summing to 97 s.", "r²SCAN relaxation (16 atoms, 72 k-points, 5 steps): 40 s on 4 vCPUs (AMD EPYC).", "r²SCAN single point with band energies, 2 runs (16 atoms, 72 k-points): 34 s (bands at 4 k-points) and 94 s (bands at 95 k-points) on 4 vCPUs (Intel Xeon).", "Together these used 18 vCPU-minutes."]}}